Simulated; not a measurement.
{"formula": "Sc2SbP", "space_group": "R-3m", "property": "Bader charges", "method": {"name": "r²SCAN, with Bader's analysis of the density", "program": "our DFT code", "known_error": "In our tests on over 100 crystals, our DFT code's and VASP's mean charges of an element differed by 0.01 e in the median, and by about 0.3 e at most, in perchlorates, where our DFT code's match a calculation with all the electrons."}, "notes": ["A Bader charge is not an oxidation state: in a salt it's usually smaller, and in an alloy it also counts how the atoms share the space.", "Our own script averages the atoms' charges, and gives any maximum of the density on a bond between two like atoms of a non-metal or metalloid to those atoms.", "Electrons between the atoms, as in an electride, count as an atom's unless the density has a maximum there.", "The values leave out spin–orbit coupling."], "structure": {"cell": {"a": 3.913, "c": 19.793}, "sites": [["Sc", "6c", 0, 0, 0.2403], ["Sb", "3a", 0, 0, 0], ["P", "3b", 0, 0, 0.5]], "relaxed_in": "r²SCAN", "starting_structure": "a calculated one from the Alexandria database"}, "values": {"mean_charges_e": {"Sc": 1.64, "Sb": -1.46, "P": -1.82}, "mean_basin_volumes_Å3": {"Sc": 11.4, "Sb": 35.6, "P": 29.1}}, "ground_state": {"method": "r²SCAN", "program": "our DFT code", "energy_above_hull_meV_per_atom": 35, "magnetic_order": "none"}, "run_times": {"this_property": ["Our DFT code, r²SCAN single point with Bader charges (4 atoms, 2,916 k-points): 31 s on 4 vCPUs (Intel Xeon)."]}}